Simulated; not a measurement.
{"formula": "RhIrGa2", "space_group": "Fm-3m", "property": "orbital make-up of the electronic states", "method": {"name": "r²SCAN, with Löwdin's projections of the states", "program": "our DFT code", "known_error": "In our tests on 61 crystals, our DFT code and VASP agreed within 0.05 eV on a centre and 1 point on a share nine times in ten, but another choice of orbitals often changes a share by 10 to 60% of itself, and typically moves a centre by 0.1 eV, or by 0.3 for an early metal's d and 0.7 for a metal's p."}, "notes": ["Our DFT code projects the states on free atoms' orbitals, made orthogonal by Löwdin's method, and our own script averages over energy, so counts and shares are approximate.", "A shell's centre is the mean energy of the middle 80% of its filled states, over all its element's atoms, and its marks are the means around their 10% and 90% points. Its count includes its share of the bonds, so a formally empty shell has one too.", "Energies are from the Fermi level, and states are counted down to −12 eV, or −17 for Ga 4s and Ga 4p. A shell may have gaps between its marks, so its centre is a mean and needn't be a level. Weight in a distant band can pull a mark far out, and the centre too.", "Densities of states are of both spins, and are converged to about 5%, except beside narrow peaks and in dips. Those at the Fermi level are averaged over about 0.1 eV, so beside a steep edge they take in its tail.", "The rest of the states lies in shells that aren't named, such as most elements' outer s, or in no orbital, as between the atoms. Most metals' empty p shells aren't projected on, so their neighbours' counts and shares take in part of that weight.", "These states are calculated without spin–orbit coupling, which would split Ir 5d."], "structure": {"cell": {"a": 6.031}, "sites": [["Rh", "4a", 0, 0, 0], ["Ir", "4b", 0.5, 0.5, 0.5], ["Ga", "8c", 0.25, 0.25, 0.25]], "relaxed_in": "r²SCAN", "starting_structure": "a calculated one from the Open Quantum Materials Database"}, "values": {"filled_shells": {"Rh 4d": {"electrons_per_atom": 8.4, "centre_eV": -3.36, "lower_mark_eV": -6.1, "upper_mark_eV": -1.7}, "Ir 5d": {"electrons_per_atom": 8.1, "centre_eV": -3.61, "lower_mark_eV": -6.4, "upper_mark_eV": -1.7}, "Ga 4s": {"electrons_per_atom": 1.0, "centre_eV": -8.56, "lower_mark_eV": -11.0, "upper_mark_eV": -4.7}, "Ga 4p": {"electrons_per_atom": 2.1, "centre_eV": -5.35, "lower_mark_eV": -9.5, "upper_mark_eV": -2.1}}, "states_at_the_fermi_level_per_eV_per_atom": 0.39, "mean_states_per_eV_per_atom_in_ranges_from_the_fermi_level": {"−1.5 to 0 eV": 0.22, "−0.3 to 0 eV": 0.25, "0 to 0.3 eV": 0.61, "0 to 1.5 eV": 0.48}, "shares_at_the_fermi_level_percent": {"Rh 4d": 41, "Ir 5d": 29, "Ga 4p": 16, "Ga 4s": 8, "the rest": 6}, "states_at_the_fermi_level_per_eV_per_atom_of_its_element": {"Rh 4d": 0.64, "Ir 5d": 0.46, "Ga 4s": 0.064, "Ga 4p": 0.13}}, "ground_state": {"method": "r²SCAN", "program": "our DFT code", "energy_above_hull_meV_per_atom": 0, "magnetic_order": "none"}, "notes_on_the_results": {"notes": ["Within 1.5 eV of the Fermi level the density of states, per eV and atom and averaged over about 0.1 eV, is highest (0.72) at +0.25 eV. It stays above half of that from −0.03 to +1.18 eV. Within 1.5 eV of the Fermi level it is lowest (0.17) at −0.45 eV."]}, "run_times": {"this_property": ["Our DFT code, r²SCAN single point with density of states (4 atoms, 10×10×10 k-mesh, 19×19×19 k-mesh for the density of states): 9 s on 4 vCPUs (AMD EPYC)."]}}